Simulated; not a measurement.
{"formula": "Ag5InSn", "space_group": "P4/mmm", "property": "orbital make-up of the electronic states", "method": {"name": "r²SCAN, with Löwdin's projections of the states", "program": "our DFT code", "known_error": "In our tests on 61 crystals, our DFT code and VASP agreed within 0.05 eV on a centre and 1 point on a share nine times in ten, but another choice of orbitals often changes a share by 10 to 60% of itself, and typically moves a centre by 0.1 eV, or by 0.3 for an early metal's d and 0.7 for a metal's p."}, "notes": ["Our DFT code projects the states on free atoms' orbitals, made orthogonal by Löwdin's method, and our own script averages over energy, so counts and shares are approximate.", "A shell's centre is the mean energy of the middle 80% of its filled states, over all its element's atoms, and its marks are the means around their 10% and 90% points. Its count includes its share of the bonds, so a formally empty shell has one too.", "Energies are from the Fermi level, and states are counted down to −12 eV, or −17 for In 5s, In 5p, Sn 5s and Sn 5p. A shell may have gaps between its marks, so its centre is a mean and needn't be a level. Weight in a distant band can pull a mark far out, and the centre too.", "Densities of states are of both spins, and are converged to about 5%, except beside narrow peaks and in dips. Those at the Fermi level are averaged over about 0.1 eV, so beside a steep edge they take in its tail.", "The rest of the states lies in shells that aren't named, such as most elements' outer s, or in no orbital, as between the atoms. Most metals' empty p shells aren't projected on, so their neighbours' counts and shares take in part of that weight.", "These states are calculated without spin–orbit coupling, which would split In 5p and Sn 5p.", "The remaining notes are on the crystal's structure and ground state.", "r²SCAN puts grey tin, the reference for Sn, about 0.1 eV per atom too far below white tin, the metal (against the real difference in Mehl et al., arXiv:2010.07168). So a metal's formation energy can be about 0.1 eV too high for each Sn atom, as our fit to measured intermetallics also finds, with a wide scatter. That changes its energy above the hull only where elemental Sn is a competing phase."], "caution": "The crystal's structure or ground state is in some doubt; see the notes after the results.", "values": {"filled_shells": {"Ag 4d": {"electrons_per_atom": 9.8, "centre_eV": -5.04, "lower_mark_eV": -6.0, "upper_mark_eV": -4.0}, "In 5s": {"electrons_per_atom": 1.4, "centre_eV": -5.95, "lower_mark_eV": -8.0, "upper_mark_eV": -1.3}, "In 5p": {"electrons_per_atom": 2.7, "centre_eV": -3.04, "lower_mark_eV": -6.2, "upper_mark_eV": -0.4}, "Sn 5s": {"electrons_per_atom": 1.6, "centre_eV": -7.61, "lower_mark_eV": -9.2, "upper_mark_eV": -2.0}, "Sn 5p": {"electrons_per_atom": 3.2, "centre_eV": -2.88, "lower_mark_eV": -6.1, "upper_mark_eV": -0.5}}, "states_at_the_fermi_level_per_eV_per_atom": 0.34, "mean_states_per_eV_per_atom_in_ranges_from_the_fermi_level": {"−1.5 to 0 eV": 0.34, "−0.3 to 0 eV": 0.35, "0 to 0.3 eV": 0.31, "0 to 1.5 eV": 0.29}, "shares_at_the_fermi_level_percent": {"Sn 5p": 30, "In 5p": 28, "Ag 4d": 13, "In 5s": 5, "Sn 5s": 3, "the rest": 22}, "states_at_the_fermi_level_per_eV_per_atom_of_its_element": {"Ag 4d": 0.062, "In 5s": 0.11, "In 5p": 0.65, "Sn 5s": 0.066, "Sn 5p": 0.7}}, "structure": {"cell": {"a": 4.34, "c": 7.516}, "sites": [["Ag", "1a", 0, 0, 0], ["Ag", "4i", 0, 0.5, 0.2604], ["In", "1c", 0.5, 0.5, 0], ["Sn", "1b", 0, 0, 0.5]], "relaxed_in": "r²SCAN", "starting_structure": "a calculated one from the Alexandria database"}, "ground_state": {"method": "r²SCAN", "program": "our DFT code", "energy_above_hull_meV_per_atom": 97, "magnetic_order": "none"}, "notes_on_the_results": {"notes": ["Within 1.5 eV of the Fermi level the density of states, per eV and atom and averaged over about 0.1 eV, is highest (0.38) at −0.70 eV. Within 1.5 eV of the Fermi level it is lowest (0.25) at +1.20 eV.", "The remaining notes are on the crystal's structure and ground state.", "Another structure of this formula, one from Alexandria in space group C2/c, lies 53 meV per atom below the crystal."]}, "run_times": {"this_property": ["Our DFT code, r²SCAN single point with density of states (7 atoms, 320 k-points, 2,025-point k-mesh for the density of states): 36 s on 4 vCPUs (Intel Xeon)."]}}